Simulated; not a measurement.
{"formula": "HfRuIrIn", "space_group": "F-43m", "property": "Bader charges", "method": {"name": "r²SCAN, with Bader's analysis of the density", "program": "our DFT code", "known_error": "In our tests on over 100 crystals, our DFT code's and VASP's mean charges of an element differed by 0.01 e in the median, and by about 0.3 e at most, in perchlorates, where our DFT code's match a calculation with all the electrons."}, "notes": ["A Bader charge is not an oxidation state: in a salt it's usually smaller, and in an alloy it also counts how the atoms share the space.", "Our own script averages the atoms' charges, and gives any maximum of the density on a bond between two like atoms of a non-metal or metalloid to those atoms.", "Electrons between the atoms, as in an electride, count as an atom's unless the density has a maximum there.", "The values leave out spin–orbit coupling."], "structure": {"cell": {"a": 6.433}, "sites": [["Hf", "4a", 0, 0, 0], ["Ru", "4c", 0.25, 0.25, 0.25], ["Ir", "4d", 0.75, 0.75, 0.75], ["In", "4b", 0.5, 0.5, 0.5]], "relaxed_in": "r²SCAN", "starting_structure": "a calculated one from the Open Quantum Materials Database"}, "values": {"mean_charges_e": {"Hf": 1.75, "Ru": -0.82, "Ir": -1.53, "In": 0.6}, "mean_basin_volumes_Å3": {"Hf": 12.2, "Ru": 18.3, "Ir": 21.5, "In": 14.5}}, "ground_state": {"method": "r²SCAN", "program": "our DFT code", "energy_above_hull_meV_per_atom": 0, "magnetic_order": "none"}, "run_times": {"this_property": ["Our DFT code, r²SCAN single point with Bader charges (4 atoms, 15×15×15 k-mesh): 13 s on 4 vCPUs (AMD EPYC)."]}}